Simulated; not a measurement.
{"material": "OsB₂ on Ge(001)", "family": "metallic compounds on silicon and germanium", "design": {"semiconductor": "Ge", "face": "(001)", "contact": "OsB2"}, "name": "OsB₂ on Ge(001)", "semiconductor": "Ge", "semiconductor_face": "(001)", "contact": "OsB2", "contact_structure": "relaxed from COD 1510804", "contact_space_group": "Pmmn", "spin": "none, so any magnetic order is left out", "terminating_element": null, "segregated_element": null, "method": "Periodic cells of alternating semiconductor and contact, each with two interfaces and its own orientation of the contact, which takes the strain. The learned potential PET-MAD chose each cell's endings and arrangement. Our DFT code then relaxed all but the semiconductor's middle in r²SCAN (PAW, 480 eV). A barrier joins r²SCAN's Fermi level to the bulk's HSE06 band edges through the electrostatic potential in that middle, with spin–orbit coupling in the valence edge. It and the interface energy are means of the cell's two interfaces. The interface energy is against the bulk semiconductor and the strained contact, whose strain energy is the learned potential's, at the chemical potentials given, and against the pure element for any added atoms. A relaxation has settled once its forces are under 0.12 eV/Å and the next step promises under 0.03 eV, or once they are under 0.35 eV/Å and two steps have gained under 0.03 eV.", "check_against_measurements": {"summary": "This method failed its comparison with measurements on such contacts. Against published barriers of 12 compound contacts on Si and Ge, half of them sputtered nitrides and most with one reading, it was 0.30 eV off (root mean square). The difference between two contacts was 0.36 eV off, which is worse than the 0.26 eV of predicting none, and had the right sign in only 7 of 18 pairs that differ by 0.2 eV or more. Three of the nitrides, including the worst miss, had an amorphous layer at the interface, which the calculation lacks, but it fails without them too. SiGe and interface energies are unchecked. So these values are this method's, and aren't known to be a real contact's.", "properties": {}}, "known_limit": "In the comparison with measurements, six of the seven contacts on Ge whose electron barriers were calculated under 0.35 eV measure 0.49 to 0.60 eV. So a low calculated electron barrier on Ge, or a high one for holes, is probably not a real contact's.", "notes": ["every interface is clean and at 0 K; the search lets the outer 3 to 4 Å of each crystal mix, which for a reactive metal can take up most or all of the contact, as that may be only 11 Å thick", "the search is short and can miss the lowest arrangement, and the barriers have no image lowering or band bending", "the k-mesh is shifted to leave out the zone's centre, so states at a band's very edge aren't sampled; a negative barrier means that the Fermi level lies in the band, and its size is rough", "VASP supplied the band edges' small steps from the k-mesh to the true extrema, and the spin–orbit shift"], "caution": "Some of these results are doubtful; see the notes after them.", "electron_barrier_eV": 0.56, "hole_barrier_eV": 0.1, "hse06_band_gap_eV": 0.65, "interface_energy_J_per_m2": 1.73, "values_are": "means over the cells", "cells_without_a_result": 0, "barrier_standard_error_eV": 0.07, "barrier_standard_error_is": "from the 0.14 eV by which such a contact's cells usually scatter", "chemical_potentials_against_the_elements_eV": {"Ge": 0.0, "Os": -0.35, "B": -0.17}, "cells": [{"contact_face": "(001)", "contact_strains_percent": [3.7, -1.2], "area_angstrom2": 96.6, "formula": "B112Ge94Os56", "electron_barrier_eV": 0.57, "hole_barrier_eV": 0.09, "interface_energy_J_per_m2": 1.8, "k_mesh": [6, 2, 1], "largest_force_eV_per_angstrom": 0.099, "relaxation_settled": true, "thickest_mixed_layer_angstrom": 0.0, "contact_atoms": 168, "contact_atoms_over_3.6_angstrom_from_the_semiconductors": 111, "structure_from_the_learned_potential": {"lattice_angstrom": [[4.013, 4.013, 0.0], [-12.04, 12.04, 0.0], [-2.255, 0.898, 38.207]], "species": ["Os", "Os", "Os", "Os", "Os", "Os", "Os", "B", "B", "B", "B", "B", "B", "B", "B", "B", "B", "B", "B", "B", "B", "B", "B", "B", "B", "B", "B", "B", "B", "B", "B", "B", "B", "B", "B", "Os", "Os", "Os", "Os", "Os", "Os", "Os", "Ge", "Ge", "Ge", "Ge", "Ge", "Ge", "Ge", "Ge", "Ge", "Ge", "Ge", "Ge", "Ge", "Ge", "Ge", "Ge", "Ge", "Ge", "Ge", "Ge", "Ge", "Ge", "Ge", "Ge", "Ge", "Ge", "Ge", "Ge", "Ge", "Ge", "Ge", "Ge", "Ge", "Ge", "Ge", "Ge", "Ge", "Ge", "Ge", "Ge", "Ge", "Ge", "Ge", "Ge", "Ge", "Ge", "Ge", "Ge", "Ge", "Ge", "Ge", "Ge", "Ge", "Ge", "Ge", "Ge", "Ge", "Ge", "Ge", "Ge", "Ge", "Ge", "Ge", "Ge", "Ge", "Ge", "Ge", "Ge", "Ge", "Ge", "Ge", "Ge", "Ge", "Ge", "Ge", "Ge", "Ge", "Ge", "Ge", "Ge", "Ge", "Ge", "Ge", "Ge", "Ge", "Ge", "Ge", "Ge", "Ge", "Ge", "Ge", "Ge", "Ge", "Ge", "Os", "Os", "Os", "Os", "Os", "Os", "Os", "B", "B", "B", "B", "B", "B", "B", "B", "B", "B", "B", "B", "B", "B", "B", "B", "B", "B", "B", "B", "B", "B", "B", "B", "B", "B", "B", "B", "Os", "Os", "Os", "Os", "Os", "Os", "Os", "Os", "Os", "Os", "Os", "Os", "Os", "Os", "B", "B", "B", "B", "B", "B", "B", "B", "B", "B", "B", "B", "B", "B", "B", "B", "B", "B", "B", "B", "B", "B", "B", "B", "B", "B", "B", "B", "Os", "Os", "Os", "Os", "Os", "Os", "Os", "Os", "Os", "Os", "Os", "Os", "Os", "Os", "B", "B", "B", "B", "B", "B", "B", "B", "B", "B", "B", "B", "B", "B", "B", "B", "B", "B", "B", "B", "B", "B", "B", "B", "B", "B", "B", "B", "Os", "Os", "Os", "Os", "Os", "Os", "Os"], "cartesian_positions_angstrom": [[-6.475, 9.312, -15.203], [-3.595, 8.768, -15.181], [-9.356, 9.892, -15.155], [-1.891, 3.597, -15.157], [-0.735, 8.178, -15.161], [0.97, 3.031, -15.132], [-8.206, 14.488, -15.114], [-3.0, 5.278, -14.343], [-7.594, 10.967, -14.322], [-5.344, 7.664, -14.342], [-0.791, 1.922, -14.306], [-4.204, 12.234, -14.312], [-7.091, 12.793, -14.297], [-2.481, 7.089, -14.322], [-4.719, 10.414, -14.313], [-1.854, 9.865, -14.309], [2.717, 4.111, -14.269], [-9.979, 13.368, -14.258], [-10.471, 11.553, -14.256], [-0.144, 4.699, -14.256], [0.362, 6.508, -14.257], [-8.453, 13.53, -13.184], [-6.232, 10.144, -13.193], [-3.806, 7.87, -13.206], [-4.516, 5.073, -13.194], [-5.581, 13.025, -13.162], [0.741, 2.134, -13.153], [-6.676, 8.458, -13.17], [-9.129, 10.752, -13.131], [-2.141, 2.776, -13.132], [-3.357, 9.631, -13.152], [1.215, 3.895, -13.121], [-1.675, 4.44, -13.125], [-7.974, 15.387, -13.094], [-0.975, 7.337, -13.13], [-7.346, 11.819, -12.387], [-2.731, 6.139, -12.402], [-1.063, 1.101, -12.368], [-5.576, 6.786, -12.391], [-4.482, 11.321, -12.366], [-10.233, 12.462, -12.348], [0.104, 5.608, -12.236], [-8.245, 9.625, -11.291], [0.156, 3.108, -11.274], [-7.814, 14.166, -11.218], [-4.103, 4.248, -11.225], [-4.233, 8.769, -11.207], [-6.021, 10.703, -10.326], [1.834, 5.843, -10.17], [-1.78, 5.965, -10.121], [-2.125, 9.788, -10.098], [2.065, 2.061, -10.016], [-9.948, 10.196, -9.653], [-6.065, 8.099, -8.831], [-1.993, 3.92, -8.71], [2.028, 4.023, -8.508], [-1.945, 7.9, -8.512], [-10.021, 12.236, -8.409], [-6.027, 12.164, -8.352], [-4.082, 7.986, -7.232], [-7.927, 8.02, -7.132], [-0.03, 3.978, -7.166], [-3.938, 3.999, -7.144], [4.002, 4.073, -7.06], [-8.04, 12.07, -6.998], [-8.025, 10.005, -5.665], [-8.02, 14.095, -5.645], [-4.016, 6.022, -5.716], [-4.006, 9.991, -5.727], [-0.008, 2.047, -5.657], [0.003, 5.999, -5.714], [-2.007, 10.033, -4.257], [-6.02, 10.033, -4.257], [2.007, 6.02, -4.257], [-2.007, 6.02, -4.257], [-6.02, 14.047, -4.257], [2.007, 2.007, -4.257], [-6.02, 8.027, -2.838], [-6.02, 12.04, -2.838], [-2.007, 4.013, -2.838], [-2.007, 8.027, -2.838], [-10.033, 12.04, -2.838], [2.007, 4.013, -2.838], [0.0, 8.027, -1.419], [-4.013, 8.027, -1.419], [4.013, 4.013, -1.419], [0.0, 4.013, -1.419], [-4.013, 12.04, -1.419], [-8.027, 12.04, -1.419], [-4.013, 6.02, 0.0], [-4.013, 10.033, 0.0], [0.0, 2.007, 0.0], [0.0, 6.02, 0.0], [-8.027, 10.033, 0.0], [-8.027, 14.047, 0.0], [2.007, 6.02, 1.419], [-2.007, 6.02, 1.419], [-6.02, 14.047, 1.419], [2.007, 2.007, 1.419], [-2.007, 10.033, 1.419], [-6.02, 10.033, 1.419], [-2.007, 4.013, 2.838], [-2.007, 8.027, 2.838], [-10.033, 12.04, 2.838], [2.007, 4.013, 2.838], [-6.02, 8.027, 2.838], [-6.02, 12.04, 2.838], [4.013, 4.013, 4.257], [0.0, 4.013, 4.257], [-4.013, 12.04, 4.257], [-8.027, 12.04, 4.257], [0.0, 8.027, 4.257], [-4.013, 8.027, 4.257], [0.071, 2.024, 5.761], [-0.072, 6.027, 5.706], [-8.008, 10.021, 5.625], [-8.12, 14.036, 5.698], [-3.987, 6.049, 5.715], [-4.004, 10.01, 5.653], [-6.022, 13.938, 6.95], [-6.019, 9.862, 7.017], [-2.02, 10.016, 7.076], [-2.058, 2.134, 7.069], [-2.03, 6.115, 7.263], [-9.994, 13.98, 7.382], [-6.083, 11.9, 8.265], [-6.064, 7.965, 8.571], [2.106, 4.256, 8.655], [-2.222, 4.077, 8.682], [-1.832, 8.202, 8.747], [-10.045, 11.427, 8.893], [0.177, 1.311, 9.784], [0.093, 5.812, 9.796], [-4.185, 11.94, 9.801], [-4.174, 6.961, 9.855], [-7.804, 12.485, 9.879], [-4.136, 4.475, 10.814], [-5.843, 9.66, 10.926], [-7.576, 14.815, 10.94], [1.541, 3.297, 10.964], [-2.971, 8.986, 10.937], [-1.299, 3.937, 10.976], [-8.727, 10.305, 10.967], [0.956, 6.76, 11.699], [-2.348, 5.644, 11.696], [-5.244, 6.186, 11.7], [-1.888, 7.309, 11.704], [3.339, 4.464, 11.732], [-6.942, 11.372, 11.717], [-4.768, 7.951, 11.724], [-9.392, 13.666, 11.742], [-7.621, 8.6, 11.761], [-4.085, 10.743, 11.678], [-6.477, 13.115, 11.74], [0.483, 5.01, 11.774], [-9.837, 11.983, 11.767], [-0.223, 2.214, 11.783], [-0.378, 7.59, 12.831], [-6.092, 8.753, 12.832], [-5.601, 10.572, 12.833], [-3.886, 5.388, 12.831], [-2.736, 9.989, 12.838], [1.835, 4.233, 12.884], [-8.982, 9.331, 12.875], [-11.352, 11.712, 12.888], [-7.854, 13.905, 12.889], [-1.552, 2.996, 12.897], [-3.237, 8.164, 12.876], [-8.48, 11.16, 12.9], [1.315, 2.421, 12.918], [-1.033, 4.807, 12.915], [-3.849, 11.652, 13.692], [-4.998, 7.057, 13.708], [0.717, 5.921, 13.737], [-6.715, 12.236, 13.734], [-2.138, 6.492, 13.732], [-0.436, 1.317, 13.758], [-9.596, 12.816, 13.781], [-5.864, 9.654, 14.942], [-2.996, 9.079, 14.948], [-8.739, 10.23, 14.963], [1.581, 3.343, 14.987], [-7.596, 14.812, 14.975], [-1.284, 3.906, 14.985], [-4.144, 4.485, 14.946], [-7.622, 8.546, 15.778], [-4.755, 7.973, 15.78], [-6.476, 13.136, 15.803], [-0.176, 2.235, 15.825], [-9.344, 13.713, 15.829], [0.971, 6.823, 15.811], [-1.889, 7.397, 15.793], [-4.106, 10.752, 15.778], [-5.255, 6.162, 15.784], [-6.976, 11.322, 15.797], [3.334, 4.439, 15.828], [-9.85, 11.895, 15.822], [0.47, 5.016, 15.817], [-2.395, 5.588, 15.801], [-8.978, 9.316, 16.918], [-6.113, 8.745, 16.903], [-7.833, 13.904, 16.938], [-1.535, 3.008, 16.948], [1.331, 2.438, 16.95], [-0.385, 7.601, 16.923], [-3.249, 8.173, 16.911], [-5.612, 10.553, 16.907], [-2.748, 9.98, 16.91], [-8.479, 11.128, 16.925], [1.828, 4.247, 16.95], [-11.353, 11.7, 16.941], [-1.036, 4.817, 16.942], [-3.901, 5.389, 16.918], [-3.854, 11.654, 17.74], [-5.008, 7.069, 17.741], [-6.717, 12.224, 17.755], [-0.424, 1.332, 17.784], [-9.589, 12.799, 17.774], [0.717, 5.923, 17.774], [-2.148, 6.497, 17.758], [-5.871, 9.652, 19.0], [-2.998, 9.074, 19.008], [-8.745, 10.225, 19.009], [1.574, 3.343, 19.044], [-7.603, 14.813, 19.03], [-1.286, 3.914, 19.04], [-4.146, 4.487, 19.024], [-7.625, 8.545, 19.834], [-4.758, 7.974, 19.835], [-6.486, 13.133, 19.848], [-0.18, 2.237, 19.882], [-9.355, 13.707, 19.868], [0.969, 6.823, 19.871], [-1.895, 7.396, 19.86], [-4.109, 10.75, 19.833], [-5.258, 6.166, 19.84], [-6.981, 11.324, 19.843], [3.331, 4.443, 19.877], [-9.854, 11.896, 19.859], [0.468, 5.017, 19.872], [-2.393, 5.594, 19.865], [-8.988, 9.311, 20.956], [-6.116, 8.748, 20.959], [-7.844, 13.9, 20.983], [-1.538, 3.011, 21.003], [1.329, 2.438, 21.007], [-0.391, 7.599, 20.989], [-3.251, 8.173, 20.972], [-5.614, 10.558, 20.956], [-2.75, 9.981, 20.965], [-8.484, 11.13, 20.963], [1.826, 4.245, 21.006], [-11.358, 11.702, 20.989], [-1.038, 4.822, 20.998], [-3.898, 5.396, 20.981], [-3.862, 11.654, 21.796], [-5.011, 7.077, 21.797], [-6.726, 12.225, 21.809], [-0.432, 1.329, 21.842], [-9.596, 12.794, 21.822], [0.713, 5.918, 21.834], [-2.152, 6.498, 21.835]]}, "structure_relaxed_in_r2scan": {"lattice_angstrom": [[4.013, 4.013, 0.0], [-12.04, 12.04, 0.0], [-2.28, 0.971, 38.194]], "species": ["Os", "Os", "Os", "Os", "Os", "Os", "Os", "B", "B", "B", "B", "B", "B", "B", "B", "B", "B", "B", "B", "B", "B", "B", "B", "B", "B", "B", "B", "B", "B", "B", "B", "B", "B", "B", "B", "Os", "Os", "Os", "Os", "Os", "Os", "Os", "Ge", "Ge", "Ge", "Ge", "Ge", "Ge", "Ge", "Ge", "Ge", "Ge", "Ge", "Ge", "Ge", "Ge", "Ge", "Ge", "Ge", "Ge", "Ge", "Ge", "Ge", "Ge", "Ge", "Ge", "Ge", "Ge", "Ge", "Ge", "Ge", "Ge", "Ge", "Ge", "Ge", "Ge", "Ge", "Ge", "Ge", "Ge", "Ge", "Ge", "Ge", "Ge", "Ge", "Ge", "Ge", "Ge", "Ge", "Ge", "Ge", "Ge", "Ge", "Ge", "Ge", "Ge", "Ge", "Ge", "Ge", "Ge", "Ge", "Ge", "Ge", "Ge", "Ge", "Ge", "Ge", "Ge", "Ge", "Ge", "Ge", "Ge", "Ge", "Ge", "Ge", "Ge", "Ge", "Ge", "Ge", "Ge", "Ge", "Ge", "Ge", "Ge", "Ge", "Ge", "Ge", "Ge", "Ge", "Ge", "Ge", "Ge", "Ge", "Ge", "Ge", "Ge", "Os", "Os", "Os", "Os", "Os", "Os", "Os", "B", "B", "B", "B", "B", "B", "B", "B", "B", "B", "B", "B", "B", "B", "B", "B", "B", "B", "B", "B", "B", "B", "B", "B", "B", "B", "B", "B", "Os", "Os", "Os", "Os", "Os", "Os", "Os", "Os", "Os", "Os", "Os", "Os", "Os", "Os", "B", "B", "B", "B", "B", "B", "B", "B", "B", "B", "B", "B", "B", "B", "B", "B", "B", "B", "B", "B", "B", "B", "B", "B", "B", "B", "B", "B", "Os", "Os", "Os", "Os", "Os", "Os", "Os", "Os", "Os", "Os", "Os", "Os", "Os", "Os", "B", "B", "B", "B", "B", "B", "B", "B", "B", "B", "B", "B", "B", "B", "B", "B", "B", "B", "B", "B", "B", "B", "B", "B", "B", "B", "B", "B", "Os", "Os", "Os", "Os", "Os", "Os", "Os"], "cartesian_positions_angstrom": [[-6.467, 9.262, -15.186], [-3.567, 8.713, -15.173], [-9.353, 9.832, -15.119], [-1.871, 3.536, -15.141], [-0.711, 8.111, -15.154], [0.994, 2.974, -15.109], [-8.195, 14.43, -15.076], [-2.947, 5.229, -14.328], [-7.541, 10.922, -14.306], [-5.355, 7.611, -14.34], [-0.808, 1.862, -14.288], [-4.186, 12.168, -14.301], [-7.083, 12.731, -14.277], [-2.459, 7.032, -14.294], [-4.687, 10.368, -14.294], [-1.815, 9.814, -14.296], [2.738, 4.065, -14.246], [-9.97, 13.318, -14.255], [-10.44, 11.504, -14.266], [-0.131, 4.653, -14.257], [0.363, 6.441, -14.237], [-8.417, 13.472, -13.174], [-6.212, 10.094, -13.182], [-3.775, 7.83, -13.213], [-4.49, 5.021, -13.223], [-5.544, 12.961, -13.145], [0.751, 2.08, -13.157], [-6.647, 8.427, -13.142], [-9.11, 10.705, -13.13], [-2.141, 2.714, -13.124], [-3.336, 9.582, -13.162], [1.224, 3.836, -13.119], [-1.677, 4.382, -13.114], [-7.972, 15.339, -13.095], [-0.936, 7.293, -13.108], [-7.334, 11.787, -12.368], [-2.727, 6.11, -12.387], [-1.026, 1.028, -12.349], [-5.542, 6.735, -12.385], [-4.45, 11.278, -12.351], [-10.214, 12.412, -12.345], [0.128, 5.514, -12.262], [-8.275, 9.582, -11.288], [0.14, 3.065, -11.28], [-7.892, 14.146, -11.179], [-4.229, 4.392, -11.194], [-4.121, 8.598, -11.218], [-5.967, 10.575, -10.303], [1.719, 5.904, -10.171], [-1.765, 6.026, -10.096], [-2.211, 9.984, -10.064], [2.026, 2.089, -9.963], [-9.98, 10.173, -9.675], [-6.117, 8.168, -8.724], [-1.998, 3.966, -8.684], [2.025, 4.078, -8.504], [-1.931, 8.008, -8.534], [-10.044, 12.211, -8.412], [-6.07, 12.122, -8.382], [-4.058, 8.022, -7.206], [-7.999, 8.078, -7.09], [-0.03, 3.99, -7.144], [-3.951, 4.037, -7.114], [3.988, 4.084, -7.049], [-8.056, 12.08, -7.002], [-8.038, 10.045, -5.642], [-8.023, 14.098, -5.648], [-4.011, 6.048, -5.7], [-4.005, 10.023, -5.72], [-0.007, 2.055, -5.646], [-0.001, 6.02, -5.71], [-2.007, 10.033, -4.257], [-6.02, 10.033, -4.257], [2.007, 6.02, -4.257], [-2.007, 6.02, -4.257], [-6.02, 14.047, -4.257], [2.007, 2.007, -4.257], [-6.02, 8.027, -2.838], [-6.02, 12.04, -2.838], [-2.007, 4.013, -2.838], [-2.007, 8.027, -2.838], [-10.033, 12.04, -2.838], [2.007, 4.013, -2.838], [0.0, 8.027, -1.419], [-4.013, 8.027, -1.419], [4.013, 4.013, -1.419], [0.0, 4.013, -1.419], [-4.013, 12.04, -1.419], [-8.027, 12.04, -1.419], [-4.013, 6.02, 0.0], [-4.013, 10.033, 0.0], [0.0, 2.007, 0.0], [0.0, 6.02, 0.0], [-8.027, 10.033, 0.0], [-8.027, 14.047, 0.0], [2.007, 6.02, 1.419], [-2.007, 6.02, 1.419], [-6.02, 14.047, 1.419], [2.007, 2.007, 1.419], [-2.007, 10.033, 1.419], [-6.02, 10.033, 1.419], [-2.007, 4.013, 2.838], [-2.007, 8.027, 2.838], [-10.033, 12.04, 2.838], [2.007, 4.013, 2.838], [-6.02, 8.027, 2.838], [-6.02, 12.04, 2.838], [4.013, 4.013, 4.257], [0.0, 4.013, 4.257], [-4.013, 12.04, 4.257], [-8.027, 12.04, 4.257], [0.0, 8.027, 4.257], [-4.013, 8.027, 4.257], [0.045, 2.016, 5.746], [-0.063, 6.014, 5.688], [-8.001, 10.024, 5.622], [-8.06, 14.02, 5.676], [-3.984, 6.05, 5.709], [-3.99, 10.009, 5.648], [-5.983, 13.984, 6.98], [-6.005, 9.886, 7.014], [-2.018, 9.98, 7.084], [-2.072, 2.043, 7.092], [-2.021, 6.08, 7.257], [-9.954, 13.931, 7.296], [-6.073, 11.922, 8.277], [-6.031, 7.956, 8.544], [2.192, 4.091, 8.642], [-2.235, 4.018, 8.669], [-1.724, 8.157, 8.754], [-10.099, 11.526, 8.891], [0.094, 1.46, 9.798], [0.207, 5.669, 9.776], [-4.136, 11.957, 9.765], [-4.152, 6.984, 9.866], [-7.788, 12.513, 9.877], [-4.15, 4.54, 10.845], [-5.849, 9.681, 10.931], [-7.597, 14.827, 10.937], [1.522, 3.319, 10.967], [-2.995, 9.028, 10.933], [-1.292, 3.944, 10.968], [-8.727, 10.307, 10.955], [0.93, 6.776, 11.691], [-2.343, 5.672, 11.697], [-5.244, 6.218, 11.703], [-1.88, 7.34, 11.708], [3.329, 4.484, 11.745], [-6.952, 11.388, 11.718], [-4.772, 7.974, 11.741], [-9.414, 13.666, 11.727], [-7.645, 8.622, 11.76], [-4.077, 10.767, 11.682], [-6.503, 13.146, 11.732], [0.47, 5.034, 11.804], [-9.85, 12.0, 11.767], [-0.244, 2.223, 11.796], [-0.37, 7.625, 12.82], [-6.091, 8.775, 12.84], [-5.621, 10.588, 12.852], [-3.889, 5.4, 12.841], [-2.745, 10.001, 12.832], [1.808, 4.252, 12.879], [-8.979, 9.362, 12.862], [-11.374, 11.725, 12.879], [-7.862, 13.938, 12.887], [-1.56, 3.021, 12.876], [-3.212, 8.191, 12.872], [-8.52, 11.172, 12.892], [1.335, 2.443, 12.922], [-1.072, 4.825, 12.911], [-3.852, 11.676, 13.661], [-5.014, 7.079, 13.693], [0.704, 5.954, 13.737], [-6.709, 12.261, 13.706], [-2.149, 6.517, 13.725], [-0.453, 1.34, 13.757], [-9.595, 12.831, 13.771], [-5.87, 9.672, 14.94], [-2.994, 9.09, 14.95], [-8.756, 10.245, 14.961], [1.574, 3.36, 14.993], [-7.611, 14.836, 14.977], [-1.282, 3.927, 14.988], [-4.136, 4.51, 14.956], [-7.642, 8.555, 15.772], [-4.77, 7.987, 15.781], [-6.497, 13.15, 15.798], [-0.198, 2.249, 15.832], [-9.367, 13.726, 15.828], [0.959, 6.837, 15.817], [-1.901, 7.41, 15.793], [-4.093, 10.78, 15.771], [-5.246, 6.19, 15.786], [-6.97, 11.349, 15.79], [3.34, 4.466, 15.834], [-9.842, 11.918, 15.819], [0.479, 5.044, 15.824], [-2.377, 5.617, 15.805], [-8.974, 9.336, 16.909], [-6.104, 8.768, 16.895], [-7.827, 13.925, 16.928], [-1.526, 3.028, 16.942], [1.338, 2.456, 16.942], [-0.372, 7.623, 16.914], [-3.237, 8.193, 16.901], [-5.632, 10.569, 16.896], [-2.765, 9.997, 16.899], [-8.497, 11.139, 16.912], [1.809, 4.262, 16.947], [-11.37, 11.712, 16.936], [-1.052, 4.832, 16.934], [-3.918, 5.409, 16.912], [-3.86, 11.673, 17.738], [-5.014, 7.093, 17.744], [-6.722, 12.243, 17.751], [-0.429, 1.348, 17.785], [-9.588, 12.814, 17.771], [0.714, 5.946, 17.779], [-2.151, 6.519, 17.759], [-5.869, 9.67, 18.994], [-2.999, 9.086, 18.999], [-8.75, 10.244, 19.008], [1.576, 3.358, 19.042], [-7.602, 14.829, 19.028], [-1.283, 3.925, 19.035], [-4.146, 4.499, 19.019], [-7.636, 8.562, 19.836], [-4.772, 7.99, 19.836], [-6.498, 13.146, 19.852], [-0.194, 2.25, 19.884], [-9.364, 13.722, 19.871], [0.953, 6.838, 19.877], [-1.912, 7.409, 19.864], [-4.094, 10.769, 19.832], [-5.246, 6.186, 19.844], [-6.968, 11.346, 19.843], [3.348, 4.463, 19.883], [-9.841, 11.919, 19.868], [0.481, 5.034, 19.88], [-2.38, 5.609, 19.866], [-8.972, 9.332, 20.952], [-6.1, 8.77, 20.947], [-7.828, 13.922, 20.982], [-1.528, 3.032, 20.998], [1.344, 2.464, 21.008], [-0.383, 7.622, 20.985], [-3.244, 8.194, 20.961], [-5.625, 10.566, 20.944], [-2.764, 9.988, 20.954], [-8.496, 11.141, 20.96], [1.808, 4.252, 21.008], [-11.369, 11.709, 20.989], [-1.051, 4.829, 20.992], [-3.921, 5.401, 20.973], [-3.859, 11.672, 21.785], [-5.015, 7.092, 21.79], [-6.713, 12.236, 21.803], [-0.428, 1.347, 21.84], [-9.582, 12.814, 21.819], [0.71, 5.943, 21.829], [-2.162, 6.509, 21.822]]}}, {"contact_face": "(010)", "contact_strains_percent": [4.7, -1.5], "area_angstrom2": 96.6, "formula": "B80Ge92Os48", "electron_barrier_eV": 0.5, "hole_barrier_eV": 0.16, "interface_energy_J_per_m2": 1.56, "k_mesh": [4, 2, 1], "largest_force_eV_per_angstrom": 0.044, "relaxation_settled": true, "thickest_mixed_layer_angstrom": 0.0, "contact_atoms": 128, "contact_atoms_over_3.6_angstrom_from_the_semiconductors": 84, "structure_from_the_learned_potential": {"lattice_angstrom": [[8.027, 0.0, 0.0], [0.0, 12.04, 0.0], [3.991, -1.519, 34.343]], "species": ["B", "B", "B", "B", "B", "B", "B", "B", "Os", "Os", "Os", "Os", "Os", "Os", "Os", "Os", "B", "B", "B", "B", "B", "B", "B", "B", "B", "B", "B", "B", "B", "B", "B", "B", "Os", "Os", "Os", "Os", "Os", "Os", "Os", "Os", "Ge", "Ge", "Ge", "Ge", "Ge", "Ge", "Ge", "Ge", "Ge", "Ge", "Ge", "Ge", "Ge", "Ge", "Ge", "Ge", "Ge", "Ge", "Ge", "Ge", "Ge", "Ge", "Ge", "Ge", "Ge", "Ge", "Ge", "Ge", "Ge", "Ge", "Ge", "Ge", "Ge", "Ge", "Ge", "Ge", "Ge", "Ge", "Ge", "Ge", "Ge", "Ge", "Ge", "Ge", "Ge", "Ge", "Ge", "Ge", "Ge", "Ge", "Ge", "Ge", "Ge", "Ge", "Ge", "Ge", "Ge", "Ge", "Ge", "Ge", "Ge", "Ge", "Ge", "Ge", "Ge", "Ge", "Ge", "Ge", "Ge", "Ge", "Ge", "Ge", "Ge", "Ge", "Ge", "Ge", "Ge", "Ge", "Ge", "Ge", "Ge", "Ge", "Ge", "Ge", "Ge", "Ge", "Ge", "Ge", "Ge", "Ge", "Ge", "Ge", "Os", "Os", "Os", "Os", "Os", "Os", "Os", "Os", "B", "B", "B", "B", "B", "B", "B", "B", "B", "B", "B", "B", "B", "B", "B", "B", "Os", "Os", "Os", "Os", "Os", "Os", "Os", "Os", "B", "B", "B", "B", "B", "B", "B", "B", "B", "B", "B", "B", "B", "B", "B", "B", "Os", "Os", "Os", "Os", "Os", "Os", "Os", "Os", "B", "B", "B", "B", "B", "B", "B", "B", "B", "B", "B", "B", "B", "B", "B", "B", "Os", "Os", "Os", "Os", "Os", "Os", "Os", "Os", "B", "B", "B", "B", "B", "B", "B", "B"], "cartesian_positions_angstrom": [[6.517, 10.532, -13.948], [6.517, 1.513, -13.95], [2.504, 1.513, -13.95], [2.504, 10.532, -13.948], [6.519, 7.516, -13.898], [2.506, 7.516, -13.898], [6.52, 4.538, -13.898], [2.507, 4.538, -13.898], [0.427, 10.539, -13.025], [4.44, 10.539, -13.025], [0.427, 1.505, -13.028], [4.44, 1.505, -13.028], [4.445, 7.512, -12.966], [0.432, 7.512, -12.966], [4.446, 4.537, -12.966], [0.432, 4.537, -12.966], [2.5, 1.494, -12.052], [2.5, 10.551, -12.048], [6.513, 1.494, -12.052], [6.513, 10.551, -12.048], [6.529, 7.512, -11.961], [2.516, 7.512, -11.961], [6.53, 4.532, -11.962], [2.516, 4.532, -11.962], [3.567, 9.032, -11.64], [7.58, 9.032, -11.64], [3.568, 3.012, -11.642], [7.581, 3.012, -11.642], [3.607, 12.042, -11.636], [7.62, 12.042, -11.636], [3.638, 6.023, -11.478], [7.652, 6.023, -11.478], [1.609, 12.046, -10.839], [5.622, 12.046, -10.839], [5.577, 9.058, -10.804], [1.563, 9.058, -10.804], [5.576, 2.987, -10.806], [1.562, 2.987, -10.806], [5.624, 6.022, -10.663], [1.61, 6.022, -10.663], [3.538, 2.191, -9.42], [7.551, 2.191, -9.42], [3.535, 9.837, -9.414], [7.549, 9.837, -9.414], [1.83, 7.59, -8.725], [5.843, 7.59, -8.725], [5.841, 4.447, -8.726], [1.827, 4.448, -8.726], [6.462, 12.033, -8.496], [2.449, 12.033, -8.496], [3.89, 4.079, -7.23], [7.906, 7.967, -7.229], [7.903, 4.079, -7.23], [3.893, 7.967, -7.229], [4.38, 0.006, -6.989], [0.366, 0.006, -6.989], [4.032, 2.078, -5.696], [3.982, 6.023, -5.695], [4.032, 9.971, -5.697], [0.018, 2.078, -5.696], [-0.032, 6.023, -5.695], [0.019, 9.971, -5.697], [6.02, 10.033, -4.257], [6.02, 2.007, -4.257], [6.02, 6.02, -4.257], [2.007, 10.033, -4.257], [2.007, 2.007, -4.257], [2.007, 6.02, -4.257], [6.02, 12.04, -2.838], [6.02, 4.013, -2.838], [6.02, 8.027, -2.838], [2.007, 12.04, -2.838], [2.007, 4.013, -2.838], [2.007, 8.027, -2.838], [0.0, 8.027, -1.419], [0.0, 0.0, -1.419], [0.0, 4.013, -1.419], [4.013, 8.027, -1.419], [4.013, 0.0, -1.419], [4.013, 4.013, -1.419], [0.0, 10.033, 0.0], [0.0, 2.007, 0.0], [0.0, 6.02, 0.0], [4.013, 10.033, 0.0], [4.013, 2.007, 0.0], [4.013, 6.02, 0.0], [2.007, 6.02, 1.419], [2.007, 10.033, 1.419], [2.007, 2.007, 1.419], [6.02, 6.02, 1.419], [6.02, 10.033, 1.419], [6.02, 2.007, 1.419], [2.007, 8.027, 2.838], [2.007, 12.04, 2.838], [2.007, 4.013, 2.838], [6.02, 8.027, 2.838], [6.02, 12.04, 2.838], [6.02, 4.013, 2.838], [4.013, 4.013, 4.257], [4.013, 8.027, 4.257], [4.013, 0.0, 4.257], [8.027, 4.013, 4.257], [8.027, 8.027, 4.257], [8.027, 0.0, 4.257], [4.113, 6.019, 5.687], [3.967, 10.008, 5.686], [3.972, 2.031, 5.686], [8.127, 6.019, 5.688], [7.981, 10.008, 5.686], [7.985, 2.031, 5.687], [2.129, 6.016, 7.122], [6.142, 6.016, 7.122], [1.951, 2.083, 7.125], [5.959, 9.948, 7.126], [5.964, 2.083, 7.125], [1.946, 9.948, 7.126], [1.632, 12.035, 8.404], [5.646, 12.035, 8.404], [6.148, 4.078, 8.66], [2.134, 4.078, 8.66], [6.152, 7.954, 8.662], [2.138, 7.954, 8.662], [3.57, -0.001, 9.905], [7.584, -0.001, 9.905], [0.181, 4.441, 10.155], [4.194, 4.441, 10.155], [4.199, 7.589, 10.158], [0.186, 7.589, 10.158], [6.524, 2.184, 10.846], [2.511, 2.184, 10.846], [2.512, 9.842, 10.852], [6.525, 9.842, 10.852], [4.431, 6.01, 12.092], [0.418, 6.01, 12.092], [4.484, 2.975, 12.229], [0.471, 2.975, 12.229], [0.468, 9.047, 12.234], [4.481, 9.047, 12.234], [4.427, 12.03, 12.258], [0.414, 12.03, 12.258], [6.418, 6.01, 12.901], [2.405, 6.01, 12.901], [6.446, 12.029, 13.057], [2.432, 12.029, 13.057], [6.489, 9.018, 13.066], [2.476, 9.018, 13.066], [2.477, 2.999, 13.062], [6.49, 2.999, 13.062], [3.527, 4.519, 13.385], [7.54, 4.519, 13.385], [3.527, 7.5, 13.388], [7.541, 7.5, 13.388], [3.542, 1.482, 13.472], [7.555, 1.482, 13.472], [3.541, 10.541, 13.475], [7.555, 10.541, 13.475], [5.608, 4.523, 14.386], [1.595, 4.523, 14.386], [5.609, 7.495, 14.389], [1.596, 7.495, 14.389], [5.612, 1.494, 14.446], [1.599, 1.494, 14.446], [5.612, 10.529, 14.449], [1.599, 10.529, 14.449], [7.547, 4.519, 15.319], [3.533, 4.519, 15.319], [3.534, 7.496, 15.321], [7.547, 7.496, 15.321], [3.534, 1.503, 15.368], [7.547, 1.503, 15.368], [3.534, 10.523, 15.371], [7.547, 10.523, 15.371], [6.466, 6.007, 15.776], [2.453, 6.007, 15.776], [6.471, 8.994, 15.789], [2.458, 8.994, 15.789], [6.479, 12.035, 15.814], [2.466, 12.035, 15.814], [6.471, 3.026, 15.792], [2.458, 3.026, 15.792], [0.381, 6.007, 16.71], [4.394, 6.007, 16.71], [0.382, 9.001, 16.722], [4.395, 9.001, 16.722], [0.389, 12.036, 16.743], [4.402, 12.036, 16.743], [0.383, 3.018, 16.724], [4.396, 3.018, 16.724], [6.468, 6.0, 17.651], [2.455, 6.0, 17.651], [6.468, 8.999, 17.657], [2.454, 8.999, 17.657], [6.476, 12.04, 17.674], [2.462, 12.04, 17.674], [6.47, 3.017, 17.661], [2.457, 3.017, 17.661], [7.577, 4.513, 18.116], [3.563, 4.513, 18.116], [7.574, 7.496, 18.105], [3.56, 7.496, 18.105], [7.568, 10.514, 18.092], [3.554, 10.514, 18.092], [7.576, 1.514, 18.11], [3.563, 1.514, 18.11], [5.637, 4.511, 19.056], [1.624, 4.511, 19.056], [5.634, 7.499, 19.041], [1.621, 7.499, 19.041], [5.627, 10.522, 19.022], [1.614, 10.522, 19.022], [5.635, 1.518, 19.044], [1.622, 1.518, 19.044], [7.577, 4.507, 19.989], [3.564, 4.507, 19.989], [7.571, 7.489, 19.972], [3.558, 7.489, 19.972], [7.562, 10.521, 19.95], [3.549, 10.521, 19.95], [7.571, 1.522, 19.976], [3.557, 1.522, 19.976]]}, "structure_relaxed_in_r2scan": {"lattice_angstrom": [[8.027, 0.0, 0.0], [0.0, 12.04, 0.0], [3.956, -1.514, 34.372]], "species": ["B", "B", "B", "B", "B", "B", "B", "B", "Os", "Os", "Os", "Os", "Os", "Os", "Os", "Os", "B", "B", "B", "B", "B", "B", "B", "B", "B", "B", "B", "B", "B", "B", "B", "B", "Os", "Os", "Os", "Os", "Os", "Os", "Os", "Os", "Ge", "Ge", "Ge", "Ge", "Ge", "Ge", "Ge", "Ge", "Ge", "Ge", "Ge", "Ge", "Ge", "Ge", "Ge", "Ge", "Ge", "Ge", "Ge", "Ge", "Ge", "Ge", "Ge", "Ge", "Ge", "Ge", "Ge", "Ge", "Ge", "Ge", "Ge", "Ge", "Ge", "Ge", "Ge", "Ge", "Ge", "Ge", "Ge", "Ge", "Ge", "Ge", "Ge", "Ge", "Ge", "Ge", "Ge", "Ge", "Ge", "Ge", "Ge", "Ge", "Ge", "Ge", "Ge", "Ge", "Ge", "Ge", "Ge", "Ge", "Ge", "Ge", "Ge", "Ge", "Ge", "Ge", "Ge", "Ge", "Ge", "Ge", "Ge", "Ge", "Ge", "Ge", "Ge", "Ge", "Ge", "Ge", "Ge", "Ge", "Ge", "Ge", "Ge", "Ge", "Ge", "Ge", "Ge", "Ge", "Ge", "Ge", "Ge", "Ge", "Os", "Os", "Os", "Os", "Os", "Os", "Os", "Os", "B", "B", "B", "B", "B", "B", "B", "B", "B", "B", "B", "B", "B", "B", "B", "B", "Os", "Os", "Os", "Os", "Os", "Os", "Os", "Os", "B", "B", "B", "B", "B", "B", "B", "B", "B", "B", "B", "B", "B", "B", "B", "B", "Os", "Os", "Os", "Os", "Os", "Os", "Os", "Os", "B", "B", "B", "B", "B", "B", "B", "B", "B", "B", "B", "B", "B", "B", "B", "B", "Os", "Os", "Os", "Os", "Os", "Os", "Os", "Os", "B", "B", "B", "B", "B", "B", "B", "B"], "cartesian_positions_angstrom": [[6.528, 10.527, -13.965], [6.529, 1.516, -13.973], [2.516, 1.516, -13.973], [2.515, 10.527, -13.965], [6.527, 7.502, -13.903], [2.513, 7.502, -13.903], [6.528, 4.548, -13.905], [2.514, 4.548, -13.905], [0.44, 10.529, -13.05], [4.453, 10.529, -13.05], [0.44, 1.52, -13.058], [4.453, 1.52, -13.058], [4.453, 7.493, -12.982], [0.439, 7.493, -12.982], [4.453, 4.556, -12.983], [0.44, 4.556, -12.983], [2.509, 1.498, -12.086], [2.509, 10.55, -12.076], [6.522, 1.498, -12.086], [6.522, 10.55, -12.076], [6.535, 7.507, -11.982], [2.522, 7.507, -11.982], [6.537, 4.54, -11.987], [2.523, 4.54, -11.987], [3.564, 9.013, -11.638], [7.577, 9.013, -11.638], [3.566, 3.035, -11.644], [7.58, 3.035, -11.644], [3.619, 12.045, -11.632], [7.632, 12.045, -11.632], [3.636, 6.022, -11.459], [7.649, 6.022, -11.459], [1.598, 12.048, -10.853], [5.612, 12.048, -10.853], [5.561, 9.061, -10.851], [1.548, 9.061, -10.851], [5.564, 2.986, -10.856], [1.551, 2.986, -10.856], [5.612, 6.019, -10.675], [1.599, 6.019, -10.675], [3.526, 2.116, -9.478], [7.539, 2.116, -9.478], [3.525, 9.899, -9.461], [7.539, 9.899, -9.461], [1.868, 7.64, -8.743], [5.881, 7.64, -8.743], [5.881, 4.392, -8.744], [1.868, 4.392, -8.744], [6.361, 12.033, -8.448], [2.347, 12.033, -8.448], [3.93, 4.074, -7.226], [7.946, 7.966, -7.224], [7.944, 4.074, -7.226], [3.933, 7.966, -7.224], [4.301, -0.0, -6.946], [0.288, -0.0, -6.946], [4.027, 2.082, -5.682], [3.984, 6.018, -5.696], [4.027, 9.959, -5.68], [0.014, 2.082, -5.682], [-0.029, 6.018, -5.696], [0.014, 9.959, -5.68], [6.02, 10.033, -4.257], [6.02, 2.007, -4.257], [6.02, 6.02, -4.257], [2.007, 10.033, -4.257], [2.007, 2.007, -4.257], [2.007, 6.02, -4.257], [6.02, 12.04, -2.838], [6.02, 4.013, -2.838], [6.02, 8.027, -2.838], [2.007, 12.04, -2.838], [2.007, 4.013, -2.838], [2.007, 8.027, -2.838], [0.0, 8.027, -1.419], [0.0, 0.0, -1.419], [0.0, 4.013, -1.419], [4.013, 8.027, -1.419], [4.013, 0.0, -1.419], [4.013, 4.013, -1.419], [0.0, 10.033, 0.0], [0.0, 2.007, 0.0], [0.0, 6.02, 0.0], [4.013, 10.033, 0.0], [4.013, 2.007, 0.0], [4.013, 6.02, 0.0], [2.007, 6.02, 1.419], [2.007, 10.033, 1.419], [2.007, 2.007, 1.419], [6.02, 6.02, 1.419], [6.02, 10.033, 1.419], [6.02, 2.007, 1.419], [2.007, 8.027, 2.838], [2.007, 12.04, 2.838], [2.007, 4.013, 2.838], [6.02, 8.027, 2.838], [6.02, 12.04, 2.838], [6.02, 4.013, 2.838], [4.013, 4.013, 4.257], [4.013, 8.027, 4.257], [4.013, 0.0, 4.257], [8.027, 4.013, 4.257], [8.027, 8.027, 4.257], [8.027, 0.0, 4.257], [4.1, 6.02, 5.69], [3.982, 10.006, 5.678], [3.982, 2.033, 5.677], [8.114, 6.02, 5.69], [7.996, 10.006, 5.678], [7.996, 2.033, 5.677], [2.116, 6.02, 7.125], [6.129, 6.02, 7.125], [1.967, 2.09, 7.1], [5.98, 9.948, 7.101], [5.98, 2.09, 7.1], [1.967, 9.948, 7.101], [1.719, 12.039, 8.356], [5.733, 12.039, 8.356], [6.118, 4.073, 8.65], [2.104, 4.073, 8.65], [6.12, 7.964, 8.651], [2.107, 7.964, 8.651], [3.679, 0.002, 9.858], [7.692, 0.002, 9.858], [0.158, 4.399, 10.166], [4.171, 4.399, 10.166], [4.172, 7.644, 10.166], [0.158, 7.644, 10.166], [6.538, 2.13, 10.882], [2.525, 2.13, 10.882], [2.524, 9.922, 10.896], [6.538, 9.922, 10.896], [4.449, 6.018, 12.094], [0.436, 6.018, 12.094], [4.501, 2.974, 12.268], [0.487, 2.974, 12.268], [0.485, 9.053, 12.272], [4.498, 9.053, 12.272], [4.446, 12.031, 12.267], [0.432, 12.031, 12.267], [6.425, 6.016, 12.877], [2.412, 6.016, 12.877], [6.44, 12.032, 13.047], [2.427, 12.032, 13.047], [6.496, 9.003, 13.061], [2.482, 9.003, 13.061], [2.485, 3.024, 13.056], [6.498, 3.024, 13.056], [3.527, 4.53, 13.4], [7.54, 4.53, 13.4], [3.526, 7.498, 13.405], [7.539, 7.498, 13.405], [3.54, 1.486, 13.494], [7.553, 1.486, 13.494], [3.54, 10.541, 13.502], [7.553, 10.541, 13.502], [5.61, 4.544, 14.399], [1.596, 4.544, 14.399], [5.609, 7.482, 14.4], [1.596, 7.482, 14.4], [5.609, 1.507, 14.468], [1.595, 1.507, 14.468], [5.61, 10.519, 14.474], [1.596, 10.519, 14.474], [7.549, 4.535, 15.32], [3.536, 4.535, 15.32], [3.535, 7.49, 15.322], [7.548, 7.49, 15.322], [3.534, 1.51, 15.382], [7.547, 1.51, 15.382], [3.534, 10.521, 15.389], [7.547, 10.521, 15.389], [6.468, 6.011, 15.801], [2.455, 6.011, 15.801], [6.462, 8.99, 15.81], [2.449, 8.99, 15.81], [6.472, 12.038, 15.84], [2.459, 12.038, 15.84], [6.467, 3.035, 15.806], [2.454, 3.035, 15.806], [0.382, 6.01, 16.742], [4.395, 6.01, 16.742], [0.378, 8.987, 16.751], [4.391, 8.987, 16.751], [0.386, 12.044, 16.764], [4.399, 12.044, 16.764], [0.384, 3.036, 16.748], [4.397, 3.036, 16.748], [6.461, 6.005, 17.656], [2.448, 6.005, 17.656], [6.454, 8.997, 17.662], [2.441, 8.997, 17.662], [6.465, 12.046, 17.681], [2.452, 12.046, 17.681], [6.464, 3.028, 17.658], [2.45, 3.028, 17.658], [7.557, 4.518, 18.133], [3.544, 4.518, 18.133], [7.555, 7.495, 18.131], [3.542, 7.495, 18.131], [7.554, 10.516, 18.109], [3.541, 10.516, 18.109], [7.564, 1.526, 18.127], [3.551, 1.526, 18.127], [5.61, 4.513, 19.046], [1.597, 4.513, 19.046], [5.609, 7.487, 19.041], [1.595, 7.487, 19.04], [5.607, 10.518, 19.025], [1.593, 10.518, 19.025], [5.615, 1.536, 19.038], [1.601, 1.536, 19.038], [7.55, 4.512, 19.988], [3.537, 4.512, 19.988], [7.551, 7.487, 19.982], [3.538, 7.487, 19.982], [7.547, 10.525, 19.949], [3.534, 10.525, 19.949], [7.556, 1.534, 19.979], [3.543, 1.534, 19.979]]}}, {"contact_face": "(001)", "contact_strains_percent": [1.0, -1.3], "area_angstrom2": 80.5, "formula": "B96Ge76Os49", "electron_barrier_eV": 0.59, "hole_barrier_eV": 0.06, "interface_energy_J_per_m2": 1.82, "rough_electron_barriers_at_the_semiconductors_upper_and_lower_faces_from_the_field_in_its_middle_eV": [0.54, 0.64], "depth_of_the_deepest_atom_whose_bonding_differs_from_the_bulks_angstrom": 4.1, "k_mesh": [6, 2, 1], "largest_force_eV_per_angstrom": 0.088, "relaxation_settled": true, "thickest_mixed_layer_angstrom": 0.3, "contact_atoms": 145, "contact_atoms_over_3.6_angstrom_from_the_semiconductors": 92, "structure_from_the_learned_potential": {"lattice_angstrom": [[4.013, 4.013, 0.0], [-12.04, 8.027, 0.0], [1.342, -3.506, 37.293]], "species": ["Os", "Os", "Os", "Os", "Os", "Os", "B", "B", "B", "B", "B", "B", "B", "B", "B", "B", "B", "B", "B", "B", "B", "B", "B", "B", "B", "B", "B", "B", "B", "B", "Os", "Os", "Os", "Os", "Os", "Os", "Ge", "Ge", "Ge", "Ge", "Ge", "Ge", "Ge", "Ge", "Ge", "Ge", "Ge", "Ge", "Ge", "Ge", "Ge", "Ge", "Ge", "Ge", "Ge", "Ge", "Ge", "Ge", "Ge", "Ge", "Ge", "Ge", "Ge", "Ge", "Ge", "Ge", "Ge", "Ge", "Ge", "Ge", "Ge", "Ge", "Ge", "Ge", "Ge", "Ge", "Ge", "Ge", "Ge", "Ge", "Ge", "Ge", "Ge", "Ge", "Ge", "Ge", "Ge", "Ge", "Ge", "Ge", "Ge", "Ge", "Ge", "Ge", "Ge", "Ge", "Ge", "Ge", "Ge", "Ge", "Ge", "Ge", "Ge", "Ge", "Ge", "Ge", "Ge", "Ge", "Os", "Ge", "Ge", "Ge", "Ge", "Os", "Os", "Os", "Os", "Os", "Os", "B", "B", "B", "B", "B", "B", "B", "B", "B", "B", "B", "B", "B", "B", "B", "B", "B", "B", "B", "B", "B", "B", "B", "B", "Os", "Os", "Os", "Os", "Os", "Os", "Os", "Os", "Os", "Os", "Os", "Os", "B", "B", "B", "B", "B", "B", "B", "B", "B", "B", "B", "B", "B", "B", "B", "B", "B", "B", "B", "B", "B", "B", "B", "B", "Os", "Os", "Os", "Os", "Os", "Os", "Os", "Os", "Os", "Os", "Os", "Os", "B", "B", "B", "B", "B", "B", "B", "B", "B", "B", "B", "B", "B", "B", "B", "B", "B", "B", "B", "B", "B", "B", "B", "B", "Os", "Os", "Os", "Os", "Os", "Os"], "cartesian_positions_angstrom": [[-1.005, 5.009, -13.967], [-3.017, 3.004, -13.968], [-6.38, 6.356, -13.968], [-9.679, 9.686, -13.967], [-4.368, 8.362, -13.974], [-7.678, 11.692, -13.974], [-4.339, 6.34, -13.153], [0.33, 1.683, -13.153], [-6.346, 4.318, -13.14], [2.339, 3.706, -13.139], [-1.018, 7.036, -13.115], [1.025, 5.0, -13.114], [-6.373, 8.374, -13.111], [-9.675, 7.676, -13.11], [-3.017, 5.016, -13.109], [-8.385, 6.369, -13.107], [-0.994, 3.004, -13.107], [-7.663, 9.68, -13.104], [1.723, 2.327, -11.992], [-5.734, 5.696, -11.994], [-3.735, 7.729, -11.967], [-0.274, 0.293, -11.963], [-6.99, 6.988, -11.933], [-9.059, 9.061, -11.936], [-7.065, 11.073, -11.937], [-4.971, 8.989, -11.935], [-3.635, 3.627, -11.916], [-2.378, 2.399, -11.923], [-1.633, 5.623, -11.923], [-0.373, 4.393, -11.922], [-3.711, 5.695, -11.191], [-0.296, 2.328, -11.189], [-1.714, 7.699, -11.171], [1.719, 4.338, -11.168], [-9.045, 7.028, -11.143], [-7.001, 9.022, -11.143], [-0.011, 6.009, -10.204], [-5.447, 7.06, -10.048], [-10.574, 9.03, -10.042], [-7.31, 5.434, -10.025], [-8.71, 10.651, -10.012], [-1.226, 3.077, -8.984], [-2.773, 4.96, -8.982], [2.061, 4.698, -8.53], [-9.772, 7.238, -8.497], [-2.056, 7.359, -8.528], [-6.26, 8.807, -8.474], [-11.918, 7.965, -7.253], [-4.114, 8.092, -7.236], [-4.162, 4.091, -7.123], [0.16, 3.938, -7.121], [-8.027, 8.027, -7.006], [0.077, 1.946, -5.701], [-7.981, 5.994, -5.665], [-8.072, 10.07, -5.672], [0.002, 6.023, -5.745], [-4.089, 6.083, -5.698], [-6.02, 10.033, -4.257], [-2.007, 6.02, -4.257], [-6.02, 6.02, -4.257], [2.007, 2.007, -4.257], [-2.007, 2.007, -4.257], [-10.033, 8.027, -2.838], [-2.007, 8.027, -2.838], [-6.02, 8.027, -2.838], [2.007, 4.013, -2.838], [-2.007, 4.013, -2.838], [-4.013, 8.027, -1.419], [0.0, 4.013, -1.419], [-4.013, 4.013, -1.419], [-8.027, 8.027, -1.419], [4.013, 4.013, -1.419], [-8.027, 6.02, 0.0], [0.0, 6.02, 0.0], [-4.013, 6.02, 0.0], [-8.027, 10.033, 0.0], [0.0, 2.007, 0.0], [-2.007, 6.02, 1.419], [2.007, 2.007, 1.419], [-2.007, 2.007, 1.419], [-6.02, 6.02, 1.419], [-6.02, 10.033, 1.419], [-2.007, 8.027, 2.838], [2.007, 4.013, 2.838], [-2.007, 4.013, 2.838], [-6.02, 8.027, 2.838], [-10.033, 8.027, 2.838], [0.0, 4.013, 4.257], [-8.027, 8.027, 4.257], [4.013, 4.013, 4.257], [-4.013, 4.013, 4.257], [-4.013, 8.027, 4.257], [0.037, 5.966, 5.714], [-8.023, 10.043, 5.747], [-0.052, 2.088, 5.736], [-4.008, 6.05, 5.634], [-8.017, 5.958, 5.659], [-2.031, 5.841, 7.047], [1.965, 2.324, 7.123], [-5.95, 9.879, 7.146], [-5.989, 5.94, 7.072], [-2.05, 2.12, 7.288], [-5.381, 3.822, 8.249], [-6.576, 7.904, 8.516], [-2.987, 4.22, 8.674], [2.907, 4.143, 8.654], [-10.752, 8.864, 8.938], [-8.976, 7.216, 8.983], [-2.25, 2.169, 9.934], [-0.1, 4.288, 9.977], [-4.446, 6.75, 10.05], [-2.756, 8.608, 10.101], [-8.013, 9.859, 10.201], [-0.91, 6.936, 11.14], [-2.931, 4.895, 11.158], [0.406, 1.609, 11.171], [-6.269, 8.23, 11.17], [2.435, 3.62, 11.18], [-8.268, 6.232, 11.183], [-6.322, 10.321, 11.91], [-7.543, 11.576, 11.912], [-4.973, 4.951, 11.927], [-2.9, 2.866, 11.922], [-9.575, 9.566, 11.919], [-2.952, 6.942, 11.928], [-8.34, 8.303, 11.93], [-6.234, 6.206, 11.963], [-1.592, 1.615, 11.956], [-0.892, 4.892, 11.973], [-4.256, 8.214, 11.984], [0.395, 3.609, 12.013], [-10.961, 8.957, 13.081], [-0.266, 6.266, 13.089], [-1.576, 7.568, 13.091], [-8.951, 6.922, 13.102], [-2.266, 4.262, 13.115], [-8.963, 10.956, 13.113], [-3.578, 5.563, 13.113], [-6.932, 8.924, 13.111], [-0.245, 2.245, 13.134], [1.763, 4.246, 13.133], [-5.633, 7.607, 13.139], [-7.627, 5.597, 13.146], [-2.264, 2.256, 13.952], [-5.594, 5.572, 13.964], [-6.943, 10.95, 13.962], [-3.587, 7.577, 13.962], [-8.951, 8.941, 13.968], [-0.258, 4.267, 13.982], [-2.936, 4.913, 15.206], [-6.285, 8.261, 15.21], [2.411, 3.573, 15.21], [-0.934, 6.92, 15.198], [-8.292, 6.256, 15.208], [0.407, 1.566, 15.205], [-2.922, 2.891, 16.043], [-6.266, 6.236, 16.041], [-9.612, 9.581, 16.042], [-0.917, 4.901, 16.05], [-4.259, 8.243, 16.041], [-7.604, 11.587, 16.04], [-1.616, 1.585, 16.042], [-4.958, 4.928, 16.042], [-8.304, 8.275, 16.042], [0.393, 3.591, 16.048], [-2.952, 6.935, 16.043], [-6.298, 10.282, 16.04], [-0.247, 2.221, 17.176], [-3.591, 5.566, 17.179], [-6.937, 8.912, 17.182], [1.76, 4.229, 17.179], [-1.583, 7.573, 17.176], [-8.944, 6.906, 17.182], [-2.288, 4.262, 17.182], [-5.63, 7.608, 17.179], [-8.975, 10.951, 17.182], [-0.28, 6.272, 17.178], [-7.638, 5.601, 17.178], [-10.982, 8.944, 17.181], [-2.26, 2.248, 18.01], [-5.604, 5.592, 18.009], [-8.949, 8.937, 18.012], [-0.253, 4.254, 18.012], [-3.596, 7.599, 18.009], [-6.942, 10.943, 18.011], [-2.988, 4.868, 19.279], [-6.332, 8.211, 19.279], [2.365, 3.531, 19.278], [-0.981, 6.874, 19.278], [-8.339, 6.205, 19.279], [0.358, 1.525, 19.278], [-2.962, 2.852, 20.111], [-6.306, 6.195, 20.11], [-9.65, 9.542, 20.109], [-0.955, 4.859, 20.11], [-4.299, 8.202, 20.109], [-7.644, 11.55, 20.108], [-1.654, 1.547, 20.107], [-5.003, 4.892, 20.11], [-8.346, 8.236, 20.111], [0.351, 3.554, 20.108], [-2.996, 6.899, 20.11], [-6.34, 10.243, 20.112], [-0.287, 2.185, 21.249], [-3.636, 5.53, 21.244], [-6.978, 8.873, 21.246], [1.718, 4.192, 21.248], [-1.63, 7.536, 21.243], [-8.984, 6.866, 21.248], [-2.328, 4.223, 21.248], [-5.671, 7.565, 21.246], [-9.016, 10.912, 21.25], [-0.322, 6.23, 21.248], [-7.677, 5.559, 21.245], [-11.022, 8.906, 21.249], [-2.299, 2.204, 22.08], [-5.649, 5.547, 22.087], [-8.994, 8.894, 22.08], [-0.295, 4.213, 22.08], [-3.645, 7.557, 22.087], [-6.99, 10.902, 22.081]]}, "structure_relaxed_in_r2scan": {"lattice_angstrom": [[4.013, 4.013, 0.0], [-12.04, 8.027, 0.0], [1.415, -3.488, 37.307]], "species": ["Os", "Os", "Os", "Os", "Os", "Os", "B", "B", "B", "B", "B", "B", "B", "B", "B", "B", "B", "B", "B", "B", "B", "B", "B", "B", "B", "B", "B", "B", "B", "B", "Os", "Os", "Os", "Os", "Os", "Os", "Ge", "Ge", "Ge", "Ge", "Ge", "Ge", "Ge", "Ge", "Ge", "Ge", "Ge", "Ge", "Ge", "Ge", "Ge", "Ge", "Ge", "Ge", "Ge", "Ge", "Ge", "Ge", "Ge", "Ge", "Ge", "Ge", "Ge", "Ge", "Ge", "Ge", "Ge", "Ge", "Ge", "Ge", "Ge", "Ge", "Ge", "Ge", "Ge", "Ge", "Ge", "Ge", "Ge", "Ge", "Ge", "Ge", "Ge", "Ge", "Ge", "Ge", "Ge", "Ge", "Ge", "Ge", "Ge", "Ge", "Ge", "Ge", "Ge", "Ge", "Ge", "Ge", "Ge", "Ge", "Ge", "Ge", "Ge", "Ge", "Ge", "Ge", "Ge", "Ge", "Os", "Ge", "Ge", "Ge", "Ge", "Os", "Os", "Os", "Os", "Os", "Os", "B", "B", "B", "B", "B", "B", "B", "B", "B", "B", "B", "B", "B", "B", "B", "B", "B", "B", "B", "B", "B", "B", "B", "B", "Os", "Os", "Os", "Os", "Os", "Os", "Os", "Os", "Os", "Os", "Os", "Os", "B", "B", "B", "B", "B", "B", "B", "B", "B", "B", "B", "B", "B", "B", "B", "B", "B", "B", "B", "B", "B", "B", "B", "B", "Os", "Os", "Os", "Os", "Os", "Os", "Os", "Os", "Os", "Os", "Os", "Os", "B", "B", "B", "B", "B", "B", "B", "B", "B", "B", "B", "B", "B", "B", "B", "B", "B", "B", "B", "B", "B", "B", "B", "B", "Os", "Os", "Os", "Os", "Os", "Os"], "cartesian_positions_angstrom": [[-1.005, 5.016, -13.961], [-3.021, 3.021, -13.961], [-6.372, 6.364, -13.957], [-9.69, 9.7, -13.962], [-4.364, 8.374, -13.959], [-7.687, 11.706, -13.965], [-4.33, 6.338, -13.146], [0.3, 1.696, -13.152], [-6.349, 4.315, -13.126], [2.32, 3.718, -13.13], [-1.036, 7.04, -13.119], [1.018, 5.005, -13.122], [-6.387, 8.389, -13.112], [-9.684, 7.673, -13.114], [-3.028, 5.027, -13.09], [-8.401, 6.376, -13.109], [-1.002, 3.006, -13.093], [-7.67, 9.687, -13.108], [1.701, 2.334, -11.997], [-5.733, 5.698, -11.989], [-3.749, 7.727, -11.951], [-0.283, 0.306, -11.957], [-7.005, 6.997, -11.951], [-9.069, 9.065, -11.953], [-7.078, 11.086, -11.936], [-4.98, 8.988, -11.93], [-3.637, 3.642, -11.927], [-2.385, 2.41, -11.926], [-1.644, 5.621, -11.924], [-0.392, 4.39, -11.927], [-3.716, 5.694, -11.175], [-0.311, 2.339, -11.18], [-1.708, 7.704, -11.155], [1.693, 4.344, -11.157], [-9.052, 7.037, -11.147], [-7.018, 9.03, -11.147], [-0.008, 6.022, -10.269], [-5.445, 7.114, -10.078], [-10.575, 9.006, -10.072], [-7.282, 5.458, -10.033], [-8.734, 10.659, -10.027], [-1.18, 3.124, -8.941], [-2.839, 4.906, -8.936], [2.085, 4.773, -8.518], [-9.798, 7.242, -8.454], [-2.089, 7.272, -8.519], [-6.239, 8.819, -8.429], [-11.945, 7.984, -7.207], [-4.096, 8.064, -7.194], [-4.224, 4.07, -7.116], [0.207, 3.95, -7.118], [-8.026, 8.024, -6.993], [0.076, 1.962, -5.688], [-7.984, 5.986, -5.659], [-8.068, 10.067, -5.663], [0.001, 6.018, -5.735], [-4.089, 6.059, -5.685], [-6.02, 10.033, -4.257], [-2.007, 6.02, -4.257], [-6.02, 6.02, -4.257], [2.007, 2.007, -4.257], [-2.007, 2.007, -4.257], [-10.033, 8.027, -2.838], [-2.007, 8.027, -2.838], [-6.02, 8.027, -2.838], [2.007, 4.013, -2.838], [-2.007, 4.013, -2.838], [-4.013, 8.027, -1.419], [0.0, 4.013, -1.419], [-4.013, 4.013, -1.419], [-8.027, 8.027, -1.419], [4.013, 4.013, -1.419], [-8.027, 6.02, 0.0], [0.0, 6.02, 0.0], [-4.013, 6.02, 0.0], [-8.027, 10.033, 0.0], [0.0, 2.007, 0.0], [-2.007, 6.02, 1.419], [2.007, 2.007, 1.419], [-2.007, 2.007, 1.419], [-6.02, 6.02, 1.419], [-6.02, 10.033, 1.419], [-2.007, 8.027, 2.838], [2.007, 4.013, 2.838], [-2.007, 4.013, 2.838], [-6.02, 8.027, 2.838], [-10.033, 8.027, 2.838], [0.0, 4.013, 4.257], [-8.027, 8.027, 4.257], [4.013, 4.013, 4.257], [-4.013, 4.013, 4.257], [-4.013, 8.027, 4.257], [0.016, 5.964, 5.701], [-8.031, 10.056, 5.743], [-0.03, 2.098, 5.729], [-4.031, 6.048, 5.636], [-8.038, 5.954, 5.647], [-2.048, 5.872, 7.048], [1.968, 2.322, 7.15], [-5.978, 9.814, 7.117], [-6.032, 6.002, 7.054], [-2.048, 2.134, 7.216], [-5.34, 3.887, 8.19], [-6.713, 7.907, 8.513], [-2.96, 4.196, 8.631], [2.901, 4.194, 8.598], [-10.78, 8.846, 8.92], [-9.062, 7.147, 8.916], [-2.193, 2.199, 9.963], [-0.088, 4.218, 10.043], [-4.309, 6.821, 10.018], [-2.618, 8.675, 10.092], [-7.922, 9.911, 10.245], [-0.867, 6.893, 11.158], [-2.908, 4.847, 11.139], [0.421, 1.613, 11.161], [-6.234, 8.205, 11.141], [2.461, 3.638, 11.152], [-8.264, 6.217, 11.146], [-6.3, 10.3, 11.901], [-7.516, 11.566, 11.891], [-4.968, 4.92, 11.901], [-2.874, 2.848, 11.948], [-9.552, 9.557, 11.895], [-2.93, 6.903, 11.93], [-8.33, 8.291, 11.888], [-6.23, 6.163, 11.929], [-1.558, 1.608, 11.979], [-0.861, 4.862, 12.013], [-4.236, 8.19, 11.963], [0.423, 3.601, 12.052], [-10.94, 8.944, 13.067], [-0.239, 6.245, 13.1], [-1.547, 7.538, 13.088], [-8.926, 6.9, 13.063], [-2.25, 4.239, 13.113], [-8.95, 10.942, 13.101], [-3.551, 5.533, 13.098], [-6.906, 8.891, 13.096], [-0.21, 2.225, 13.141], [1.805, 4.227, 13.124], [-5.62, 7.586, 13.11], [-7.616, 5.588, 13.119], [-2.233, 2.237, 13.959], [-5.571, 5.553, 13.93], [-6.92, 10.941, 13.928], [-3.566, 7.563, 13.937], [-8.927, 8.919, 13.938], [-0.227, 4.248, 13.997], [-2.924, 4.883, 15.215], [-6.273, 8.232, 15.208], [2.422, 3.551, 15.22], [-0.924, 6.892, 15.207], [-8.277, 6.223, 15.196], [0.411, 1.555, 15.213], [-2.904, 2.865, 16.054], [-6.248, 6.21, 16.031], [-9.59, 9.555, 16.036], [-0.9, 4.878, 16.069], [-4.242, 8.214, 16.035], [-7.58, 11.562, 16.036], [-1.607, 1.568, 16.057], [-4.953, 4.912, 16.038], [-8.296, 8.257, 16.033], [0.408, 3.572, 16.07], [-2.947, 6.918, 16.04], [-6.288, 10.266, 16.032], [-0.229, 2.195, 17.184], [-3.578, 5.543, 17.175], [-6.921, 8.888, 17.167], [1.781, 4.204, 17.183], [-1.57, 7.551, 17.174], [-8.928, 6.884, 17.168], [-2.278, 4.24, 17.183], [-5.621, 7.587, 17.168], [-8.958, 10.927, 17.173], [-0.269, 6.251, 17.182], [-7.629, 5.579, 17.166], [-10.964, 8.919, 17.174], [-2.248, 2.226, 18.023], [-5.595, 5.572, 18.006], [-8.934, 8.913, 18.012], [-0.241, 4.232, 18.024], [-3.587, 7.576, 18.01], [-6.925, 10.92, 18.01], [-2.954, 4.865, 19.285], [-6.297, 8.208, 19.278], [2.396, 3.53, 19.28], [-0.947, 6.872, 19.285], [-8.306, 6.205, 19.278], [0.39, 1.518, 19.28], [-2.925, 2.849, 20.124], [-6.269, 6.193, 20.117], [-9.615, 9.54, 20.119], [-0.919, 4.856, 20.124], [-4.264, 8.201, 20.116], [-7.612, 11.546, 20.115], [-1.622, 1.545, 20.122], [-4.971, 4.893, 20.118], [-8.315, 8.239, 20.114], [0.383, 3.552, 20.126], [-2.965, 6.9, 20.12], [-6.31, 10.244, 20.116], [-0.247, 2.176, 21.254], [-3.594, 5.525, 21.254], [-6.938, 8.866, 21.248], [1.76, 4.184, 21.254], [-1.587, 7.529, 21.25], [-8.943, 6.862, 21.248], [-2.297, 4.226, 21.255], [-5.642, 7.569, 21.249], [-8.986, 10.914, 21.252], [-0.293, 6.231, 21.254], [-7.649, 5.565, 21.244], [-10.993, 8.905, 21.251], [-2.281, 2.199, 22.089], [-5.623, 5.539, 22.087], [-8.968, 8.881, 22.076], [-0.273, 4.204, 22.082], [-3.621, 7.55, 22.086], [-6.961, 10.886, 22.084]]}}, {"contact_face": "(001)", "contact_strains_percent": [4.0, -4.2], "area_angstrom2": 80.5, "formula": "B72Ge77Os36", "electron_barrier_eV": 0.57, "hole_barrier_eV": 0.09, "interface_energy_J_per_m2": 1.75, "rough_electron_barriers_at_the_semiconductors_upper_and_lower_faces_from_the_field_in_its_middle_eV": [0.5, 0.64], "k_mesh": [4, 4, 1], "largest_force_eV_per_angstrom": 0.106, "relaxation_settled": true, "thickest_mixed_layer_angstrom": 0.0, "contact_atoms": 108, "contact_atoms_over_3.6_angstrom_from_the_semiconductors": 58, "structure_from_the_learned_potential": {"lattice_angstrom": [[4.013, 8.027, 0.0], [-8.027, 4.013, 0.0], [4.813, 2.442, 34.044]], "species": ["Os", "Os", "Os", "Os", "Os", "Os", "B", "B", "B", "B", "B", "B", "B", "B", "B", "B", "B", "B", "B", "B", "B", "B", "B", "B", "B", "B", "B", "B", "B", "B", "Os", "Os", "Os", "Os", "Os", "Os", "Ge", "Ge", "Ge", "Ge", "Ge", "Ge", "Ge", "Ge", "Ge", "Ge", "Ge", "Ge", "Ge", "Ge", "Ge", "Ge", "Ge", "Ge", "Ge", "Ge", "Ge", "Ge", "Ge", "Ge", "Ge", "Ge", "Ge", "Ge", "Ge", "Ge", "Ge", "Ge", "Ge", "Ge", "Ge", "Ge", "Ge", "Ge", "Ge", "Ge", "Ge", "Ge", "Ge", "Ge", "Ge", "Ge", "Ge", "Ge", "Ge", "Ge", "Ge", "Ge", "Ge", "Ge", "Ge", "Ge", "Ge", "Ge", "Ge", "Ge", "Ge", "Ge", "Ge", "Ge", "Ge", "Ge", "Ge", "Ge", "Ge", "Ge", "Ge", "Ge", "Ge", "Ge", "Ge", "Ge", "Ge", "Os", "Os", "Os", "Os", "Os", "Os", "B", "B", "B", "B", "B", "B", "B", "B", "B", "B", "B", "B", "B", "B", "B", "B", "B", "B", "B", "B", "B", "B", "B", "B", "Os", "Os", "Os", "Os", "Os", "Os", "Os", "Os", "Os", "Os", "Os", "Os", "B", "B", "B", "B", "B", "B", "B", "B", "B", "B", "B", "B", "B", "B", "B", "B", "B", "B", "B", "B", "B", "B", "B", "B", "Os", "Os", "Os", "Os", "Os", "Os"], "cartesian_positions_angstrom": [[-3.506, 8.253, -13.643], [-4.828, 5.577, -13.632], [0.49, 6.245, -13.627], [-2.166, 10.921, -13.623], [-0.834, 3.58, -13.624], [1.839, 8.923, -13.609], [-5.375, 7.517, -12.773], [1.025, 4.329, -12.739], [-4.039, 10.179, -12.738], [-1.637, 8.982, -12.739], [-2.972, 6.325, -12.724], [-6.698, 4.839, -12.731], [-0.305, 1.652, -12.722], [-0.01, 8.153, -12.71], [2.343, 6.972, -12.708], [-2.689, 2.839, -12.707], [-4.322, 3.648, -12.701], [-1.353, 5.508, -12.69], [-5.639, 5.973, -11.643], [-2.948, 11.315, -11.627], [-4.072, 5.181, -11.606], [2.63, 8.525, -11.607], [-1.355, 10.54, -11.598], [-2.776, 7.857, -11.598], [-4.267, 8.636, -11.592], [1.043, 9.305, -11.567], [-0.048, 3.2, -11.561], [1.248, 5.873, -11.545], [-1.552, 3.973, -11.558], [-0.255, 6.607, -11.534], [1.879, 3.916, -10.819], [0.517, 1.218, -10.804], [-0.898, 8.568, -10.799], [3.192, 6.572, -10.786], [-3.445, 3.254, -10.776], [-2.212, 5.92, -10.709], [-2.553, 10.2, -9.693], [-4.65, 6.222, -9.683], [-1.717, 1.626, -9.66], [-2.06, 4.295, -8.668], [-1.882, 7.598, -8.629], [-6.161, 4.315, -8.574], [2.014, 4.721, -8.5], [2.139, 7.459, -8.448], [-0.022, 4.055, -7.185], [-3.969, 8.068, -7.193], [0.064, 7.877, -7.126], [-4.056, 4.052, -7.177], [4.018, 8.041, -6.976], [0.001, 10.007, -5.767], [-4.023, 6.048, -5.712], [-3.953, 10.017, -5.656], [-0.021, 2.063, -5.684], [-0.027, 5.965, -5.638], [2.007, 6.02, -4.257], [-2.007, 2.007, -4.257], [-2.007, 6.02, -4.257], [-2.007, 10.033, -4.257], [-6.02, 6.02, -4.257], [2.007, 8.027, -2.838], [-2.007, 4.013, -2.838], [-2.007, 8.027, -2.838], [-6.02, 4.013, -2.838], [-6.02, 8.027, -2.838], [-4.013, 8.027, -1.419], [0.0, 0.0, -1.419], [0.0, 4.013, -1.419], [0.0, 8.027, -1.419], [-4.013, 4.013, -1.419], [-4.013, 10.033, 0.0], [0.0, 2.007, 0.0], [0.0, 6.02, 0.0], [0.0, 10.033, 0.0], [-4.013, 6.02, 0.0], [-2.007, 6.02, 1.419], [-2.007, 10.033, 1.419], [-6.02, 6.02, 1.419], [2.007, 6.02, 1.419], [-2.007, 2.007, 1.419], [-2.007, 8.027, 2.838], [-6.02, 4.013, 2.838], [-6.02, 8.027, 2.838], [2.007, 8.027, 2.838], [-2.007, 4.013, 2.838], [0.0, 4.013, 4.257], [0.0, 8.027, 4.257], [-4.013, 4.013, 4.257], [-4.013, 8.027, 4.257], [0.0, 0.0, 4.257], [-0.022, 6.037, 5.696], [0.016, 10.015, 5.697], [-4.086, 6.027, 5.679], [-4.019, 10.032, 5.684], [0.064, 2.0, 5.68], [-2.092, 6.013, 7.062], [-1.93, 2.011, 7.067], [-2.013, 9.994, 7.115], [2.001, 6.05, 7.119], [-6.025, 6.017, 7.227], [-2.015, 4.013, 8.436], [2.105, 8.074, 8.558], [-2.106, 7.971, 8.558], [-5.931, 3.921, 8.601], [1.904, 4.093, 8.607], [0.001, 8.023, 9.845], [-3.866, 3.646, 10.038], [-0.167, 4.365, 10.046], [-3.904, 11.765, 10.108], [-4.137, 8.287, 10.112], [-3.604, 5.783, 11.187], [-0.459, 2.231, 11.192], [-1.57, 9.86, 11.206], [1.515, 6.176, 11.208], [-4.042, 10.028, 12.205], [-5.322, 7.372, 12.305], [-6.771, 4.661, 12.306], [-0.024, 8.023, 12.305], [-2.692, 2.687, 12.311], [-1.373, 5.335, 12.313], [-1.942, 7.307, 13.08], [1.891, 8.741, 13.084], [-4.844, 5.406, 13.093], [0.779, 2.613, 13.096], [3.386, 7.965, 13.1], [-3.44, 8.079, 13.1], [-3.262, 4.624, 13.134], [-0.802, 3.396, 13.135], [-2.146, 10.773, 13.139], [0.515, 6.062, 13.143], [2.093, 5.267, 13.145], [-0.567, 9.982, 13.142], [-3.237, 9.62, 14.227], [3.18, 6.428, 14.225], [1.826, 3.746, 14.23], [-5.894, 4.274, 14.23], [-4.567, 6.958, 14.242], [0.5, 1.062, 14.242], [-3.522, 3.082, 14.242], [-0.546, 4.939, 14.245], [-2.177, 5.768, 14.248], [-1.89, 2.254, 14.248], [-0.84, 8.427, 14.266], [0.787, 7.62, 14.27], [-4.04, 5.026, 15.14], [-0.023, 3.0, 15.14], [-1.374, 10.366, 15.139], [1.323, 5.686, 15.142], [-2.702, 7.698, 15.151], [2.652, 8.356, 15.152], [-4.045, 10.028, 16.353], [-0.028, 8.02, 16.363], [-5.382, 7.354, 16.359], [-1.366, 5.348, 16.357], [-6.717, 4.678, 16.356], [-2.706, 2.669, 16.354], [3.459, 7.95, 17.231], [-0.558, 9.957, 17.224], [2.121, 5.274, 17.234], [-1.895, 7.28, 17.232], [0.784, 2.598, 17.231], [-3.233, 4.61, 17.227], [1.839, 8.763, 17.233], [-2.182, 10.77, 17.225], [0.501, 6.084, 17.234], [-3.517, 8.093, 17.23], [-0.837, 3.409, 17.227], [-4.855, 5.422, 17.232], [3.174, 6.421, 18.337], [-0.839, 8.427, 18.334], [1.837, 3.746, 18.338], [-2.178, 5.75, 18.336], [0.499, 1.069, 18.336], [-3.517, 3.08, 18.326], [0.785, 7.614, 18.334], [-3.236, 9.624, 18.335], [-0.555, 4.939, 18.334], [-4.572, 6.95, 18.342], [-1.893, 2.267, 18.331], [-5.912, 4.274, 18.338], [2.651, 8.359, 19.212], [-1.366, 10.367, 19.194], [1.312, 5.682, 19.21], [-2.702, 7.693, 19.207], [-0.024, 3.006, 19.205], [-4.044, 5.013, 19.208]]}, "structure_relaxed_in_r2scan": {"lattice_angstrom": [[4.013, 8.027, 0.0], [-8.027, 4.013, 0.0], [4.822, 2.454, 34.028]], "species": ["Os", "Os", "Os", "Os", "Os", "Os", "B", "B", "B", "B", "B", "B", "B", "B", "B", "B", "B", "B", "B", "B", "B", "B", "B", "B", "B", "B", "B", "B", "B", "B", "Os", "Os", "Os", "Os", "Os", "Os", "Ge", "Ge", "Ge", "Ge", "Ge", "Ge", "Ge", "Ge", "Ge", "Ge", "Ge", "Ge", "Ge", "Ge", "Ge", "Ge", "Ge", "Ge", "Ge", "Ge", "Ge", "Ge", "Ge", "Ge", "Ge", "Ge", "Ge", "Ge", "Ge", "Ge", "Ge", "Ge", "Ge", "Ge", "Ge", "Ge", "Ge", "Ge", "Ge", "Ge", "Ge", "Ge", "Ge", "Ge", "Ge", "Ge", "Ge", "Ge", "Ge", "Ge", "Ge", "Ge", "Ge", "Ge", "Ge", "Ge", "Ge", "Ge", "Ge", "Ge", "Ge", "Ge", "Ge", "Ge", "Ge", "Ge", "Ge", "Ge", "Ge", "Ge", "Ge", "Ge", "Ge", "Ge", "Ge", "Ge", "Ge", "Os", "Os", "Os", "Os", "Os", "Os", "B", "B", "B", "B", "B", "B", "B", "B", "B", "B", "B", "B", "B", "B", "B", "B", "B", "B", "B", "B", "B", "B", "B", "B", "Os", "Os", "Os", "Os", "Os", "Os", "Os", "Os", "Os", "Os", "Os", "Os", "B", "B", "B", "B", "B", "B", "B", "B", "B", "B", "B", "B", "B", "B", "B", "B", "B", "B", "B", "B", "B", "B", "B", "B", "Os", "Os", "Os", "Os", "Os", "Os"], "cartesian_positions_angstrom": [[-3.513, 8.254, -13.647], [-4.83, 5.559, -13.644], [0.483, 6.243, -13.622], [-2.163, 10.915, -13.621], [-0.837, 3.561, -13.619], [1.831, 8.91, -13.611], [-5.383, 7.524, -12.773], [1.028, 4.324, -12.735], [-4.052, 10.175, -12.743], [-1.644, 8.961, -12.73], [-2.97, 6.319, -12.737], [-6.704, 4.828, -12.736], [-0.304, 1.639, -12.737], [-0.036, 8.143, -12.719], [2.334, 6.952, -12.696], [-2.686, 2.831, -12.724], [-4.308, 3.629, -12.721], [-1.373, 5.513, -12.675], [-5.663, 5.956, -11.684], [-2.949, 11.314, -11.625], [-4.077, 5.168, -11.633], [2.617, 8.503, -11.609], [-1.352, 10.526, -11.607], [-2.784, 7.844, -11.608], [-4.264, 8.627, -11.594], [1.027, 9.281, -11.587], [-0.053, 3.205, -11.563], [1.244, 5.881, -11.534], [-1.548, 3.984, -11.567], [-0.277, 6.576, -11.525], [1.866, 3.896, -10.832], [0.492, 1.211, -10.819], [-0.901, 8.538, -10.785], [3.205, 6.559, -10.78], [-3.431, 3.243, -10.776], [-2.249, 5.913, -10.71], [-2.513, 10.253, -9.714], [-4.735, 6.151, -9.751], [-1.756, 1.553, -9.695], [-2.072, 4.337, -8.672], [-1.942, 7.623, -8.623], [-6.052, 4.276, -8.485], [2.04, 4.709, -8.5], [2.114, 7.427, -8.415], [-0.024, 4.056, -7.192], [-3.969, 8.109, -7.15], [0.034, 7.89, -7.12], [-3.998, 4.051, -7.105], [4.014, 8.057, -6.986], [0.009, 9.997, -5.736], [-4.021, 6.066, -5.69], [-3.958, 10.05, -5.638], [-0.01, 2.069, -5.68], [-0.031, 5.966, -5.636], [2.007, 6.02, -4.257], [-2.007, 2.007, -4.257], [-2.007, 6.02, -4.257], [-2.007, 10.033, -4.257], [-6.02, 6.02, -4.257], [2.007, 8.027, -2.838], [-2.007, 4.013, -2.838], [-2.007, 8.027, -2.838], [-6.02, 4.013, -2.838], [-6.02, 8.027, -2.838], [-4.013, 8.027, -1.419], [0.0, 0.0, -1.419], [0.0, 4.013, -1.419], [0.0, 8.027, -1.419], [-4.013, 4.013, -1.419], [-4.013, 10.033, 0.0], [0.0, 2.007, 0.0], [0.0, 6.02, 0.0], [0.0, 10.033, 0.0], [-4.013, 6.02, 0.0], [-2.007, 6.02, 1.419], [-2.007, 10.033, 1.419], [-6.02, 6.02, 1.419], [2.007, 6.02, 1.419], [-2.007, 2.007, 1.419], [-2.007, 8.027, 2.838], [-6.02, 4.013, 2.838], [-6.02, 8.027, 2.838], [2.007, 8.027, 2.838], [-2.007, 4.013, 2.838], [0.0, 4.013, 4.257], [0.0, 8.027, 4.257], [-4.013, 4.013, 4.257], [-4.013, 8.027, 4.257], [0.0, 0.0, 4.257], [-0.018, 6.041, 5.688], [0.007, 10.012, 5.689], [-4.071, 6.03, 5.674], [-4.019, 10.033, 5.667], [0.049, 1.997, 5.674], [-2.078, 6.011, 7.056], [-1.947, 2.02, 7.055], [-2.026, 9.997, 7.094], [2.011, 6.056, 7.093], [-6.026, 6.018, 7.195], [-2.016, 4.016, 8.43], [2.106, 8.081, 8.553], [-2.13, 7.975, 8.556], [-5.948, 3.924, 8.578], [1.914, 4.098, 8.574], [-0.013, 8.035, 9.836], [-3.901, 3.628, 9.97], [-0.129, 4.393, 9.972], [-3.915, 11.763, 10.119], [-4.146, 8.303, 10.12], [-3.654, 5.702, 11.207], [-0.406, 2.324, 11.208], [-1.54, 9.888, 11.248], [1.493, 6.169, 11.251], [-4.039, 10.032, 12.221], [-5.305, 7.384, 12.296], [-6.786, 4.65, 12.297], [-0.025, 8.024, 12.312], [-2.679, 2.68, 12.306], [-1.384, 5.345, 12.307], [-1.948, 7.318, 13.082], [1.896, 8.733, 13.085], [-4.857, 5.403, 13.103], [0.795, 2.621, 13.105], [3.378, 7.96, 13.111], [-3.43, 8.089, 13.112], [-3.262, 4.618, 13.127], [-0.801, 3.408, 13.126], [-2.156, 10.768, 13.157], [0.5, 6.06, 13.167], [2.104, 5.28, 13.158], [-0.552, 9.99, 13.165], [-3.249, 9.617, 14.237], [3.199, 6.433, 14.237], [1.851, 3.74, 14.246], [-5.914, 4.282, 14.244], [-4.555, 6.969, 14.253], [0.489, 1.055, 14.252], [-3.509, 3.077, 14.237], [-0.556, 4.948, 14.24], [-2.17, 5.77, 14.258], [-1.893, 2.254, 14.256], [-0.832, 8.418, 14.272], [0.782, 7.631, 14.273], [-4.051, 5.014, 15.128], [-0.018, 3.009, 15.128], [-1.37, 10.374, 15.139], [1.323, 5.676, 15.14], [-2.694, 7.694, 15.154], [2.645, 8.359, 15.155], [-4.044, 10.03, 16.354], [-0.029, 8.021, 16.353], [-5.372, 7.355, 16.351], [-1.361, 5.352, 16.345], [-6.716, 4.682, 16.345], [-2.698, 2.679, 16.34], [3.456, 7.958, 17.23], [-0.56, 9.966, 17.217], [2.118, 5.28, 17.234], [-1.899, 7.286, 17.231], [0.78, 2.605, 17.228], [-3.238, 4.618, 17.225], [1.846, 8.764, 17.229], [-2.17, 10.77, 17.227], [0.511, 6.08, 17.231], [-3.507, 8.092, 17.23], [-0.827, 3.412, 17.222], [-4.846, 5.417, 17.228], [3.186, 6.421, 18.33], [-0.83, 8.426, 18.318], [1.846, 3.743, 18.324], [-2.166, 5.748, 18.32], [0.509, 1.068, 18.324], [-3.506, 3.08, 18.314], [0.779, 7.616, 18.315], [-3.235, 9.632, 18.326], [-0.559, 4.945, 18.32], [-4.576, 6.951, 18.328], [-1.898, 2.277, 18.315], [-5.914, 4.278, 18.326], [2.65, 8.366, 19.201], [-1.354, 10.363, 19.186], [1.313, 5.678, 19.208], [-2.706, 7.688, 19.206], [-0.029, 3.01, 19.197], [-4.04, 5.018, 19.208]]}}], "notes_on_the_results": {"notes": ["the chemical potentials given are in the middle of the range that the two crystals allow; the search could add or remove atoms at those, as if from a reservoir, and the interface energy includes what that gained; had the two crystals been their only source, with pure elements left over, the same cells would give about 1.8 J/m², or less if those elements reacted in turn", "at hole barriers under 0.02 eV the Fermi level is inside r²SCAN's own valence band, whose holes may hold the barrier up"]}, "run_times": ["structure search with the learned potential PET-MAD, 6 runs (124 to 262 atoms): 670 to 1,127 s each on 16 vCPUs (AMD EPYC, Intel Xeon).", "r²SCAN relaxation in our DFT code (262 atoms): 683 s on 60 vCPUs (AMD EPYC).", "r²SCAN single point in our DFT code (262 atoms): 665 s on 60 vCPUs (AMD EPYC).", "r²SCAN relaxation in our DFT code, 3 runs (185 to 221 atoms): 156 to 350 s each on 16 vCPUs (AMD EPYC).", "r²SCAN single point in our DFT code, 2 runs (220 to 221 atoms): 72 to 142 s each on 60 vCPUs (AMD EPYC).", "r²SCAN single point in our DFT code (185 atoms): 270 s on 16 vCPUs (AMD EPYC)."]}